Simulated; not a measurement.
{"material": "amorphous Ga₆₃Sn₃₇ oxide", "family": "amorphous oxide semiconductors", "design": {"base": "Ga", "second": "Sn", "second_percent": 37, "third": null, "third_percent": 0, "fourth": null, "fourth_percent": 0}, "nominal_atomic_percent": {"Ga": 23.46, "O": 62.76, "Sn": 13.78}, "method": "The learned potential PET-MAD-S 1.6 cooled 6 melts of about 102 atoms (starting temperature 3300 to 3900 K) at 73 to 86 K/ps, with its pressure corrected to DFT's, to 45% of their starting temperature, and then to 300 K in a few ps. r²SCAN+rVV10 then relaxed each glass's atoms and volume at 0 K. Springs kept the hot anions from pairing. So fast a quench leaves more disorder than a real glass has, and the composition may really crystallise or unmix. VASP then calculated the cells in r²SCAN+rVV10 at one k-point, without spin. A cell counts as relaxed if no force is over 0.15 eV/Å. A learned potential proposes how the ions follow a strain or a field, and directions in which it slides are pinned. That can leave one cell's modulus a fifth too high. The moduli are Voigt's averages, an upper bound. Neighbours are counted within 1.32 times the cation's usual distance to its three nearest anions, and their means are over the cations. The mean bond length averages each kind of bond's median. The formation energy is from the elements' crystals and molecules, whose runs had their own cutoff and k-meshes, with no correction. The electrons' responses are plain r²SCAN's. ε∞ is from our DFT code, by perturbation theory on a 3×3×3 mesh, with the cells as VASP had relaxed them. The ions' part of κ is VASP's, with Born charges from a finite field at one k-point. The spectrum is VASP's, of independent electrons on a 3×3×3 mesh, with the empty bands raised by HSE06's shift. Tauc's line is fitted where α is 30,000 to 200,000 per cm, and no gap is given where it ends well below the cells' lowest transitions. The index is at 633 nm, from our DFT code's ε∞, with that spectrum's dispersion.", "check_against_measurements": {"summary": "Against measurements on dense films and bulk glasses of oxides and oxynitrides, this method's mean error, and its root-mean-square error in a change, were: density 1% low and 5% (45 cases); Young's modulus 18% low and 21% (29 cases); index 1% high and 3% (34 cases); dielectric constant κ 3% low and 37% (76 cases); Tauc gap 13% low and 23% (31 cases, and 1 with no value). Over amorphous materials of all sorts, they were 1% high and 2% for 50 bond lengths, and 1% high and 13% for 53 coordination numbers. No formation energy or thermal conductivity was compared. Those cases had ε∞ from VASP's finite field at one k-point, so the index and κ with our DFT code's ε∞ haven't been compared with measurements.", "properties": {"density": {"bar": "met", "least_change_taken_as_resolved": "12%"}, "Young's modulus": {"bar": "missed, with an error in a change of 21% (23% among films), against a bar of 11% and 64% for predicting no change", "least_change_taken_as_resolved": "26%"}, "refractive index": {"bar": "missed, with an error in a change of 4.1% among films, against a bar of 3.5% and 19% for predicting no change", "least_change_taken_as_resolved": "7%"}, "dielectric constant κ": {"bar": "missed, with an error in a change of 37% (45% among films), against a bar of 15% and 90% for predicting no change", "least_change_taken_as_resolved": "57%"}, "mean bond length": {"bar": "missed, with an error in a change of 2.7% among films, against a bar of 2% and 22% for predicting no change", "least_change_taken_as_resolved": "4%"}, "mean coordination number": {"bar": "missed, with an error in a change of 13% (15% among films), against a bar of 10% and 69% for predicting no change", "least_change_taken_as_resolved": "17%"}}}, "density_g_per_cm3": {"mean": 5.85, "standard_error": 0.054, "cells": 6}, "youngs_modulus_gpa": {"mean": 121.099, "standard_error": 5.021, "cells": 6}, "refractive_index": {"mean": 2.027, "standard_error": 0.008, "cells": 4}, "static_dielectric_constant": {"mean": 13.238, "standard_error": 0.463, "cells": 4}, "mean_coordination": {"mean": 5.171, "standard_error": 0.048, "cells": 6}, "mean_bond_length_angstrom": {"mean": 1.974, "standard_error": 0.003, "cells": 6}, "formation_energy_ev_per_atom": {"mean": -1.884, "standard_error": 0.008, "cells": 6}, "reuss_lower_bound_on_youngs_modulus_gpa": 110.419, "neighbours": {"Ga": {"O": {"number": 4.771, "median_distance_angstrom": 1.907}}, "O": {"Ga": {"number": 1.789, "median_distance_angstrom": 1.907}, "Sn": {"number": 1.281, "median_distance_angstrom": 2.068}}, "Sn": {"O": {"number": 5.857, "median_distance_angstrom": 2.068}}}, "notes_on_the_results": {"remarks": ["HSE06's highest filled and lowest empty levels at Γ, which may be a defect's, lie 2.62, 2.72, 2.62, 2.88 eV apart in the cells. It puts the six levels on each side of the gap 1.17 eV further apart, on average, than r²SCAN does.", "No Tauc gap is given, since the fitted line ends below the cells' lowest transitions.", "The cells' own indices are 2.012, 2.024, 2.051, 2.022, and those cells' mean density is 5.913 g/cm³."]}, "run_times": ["r²SCAN response to a field in our DFT code, 4 runs (102 atoms): 26 to 28 s each on one H100."]}